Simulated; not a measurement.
{"formula": "CsRbMoS4", "space_group": "P2_1/m", "property": "band gap", "method": {"name": "HSE06, without phonons or spin–orbit coupling, but for the values that name the coupling", "program": "dft", "known_error": "In our tests on 150 semiconductors to which it gave 1 to 4 eV, HSE06 missed the measured gap by 0.3 eV on average, and was up to about 1 eV too narrow in ionic ones."}, "notes": ["HSE06's band edges were sought on its k-mesh, at points where the ground state's bands lie at or near their edges, and where its own levels pointed to a narrower gap. So a place that symmetry doesn't fix is usually taken from those bands, and is only rough.", "Coordinates of k are in the reciprocal axes of the conventional cell."], "values": {"band_gap_eV": 2.57, "gap_type": "indirect, but nearly direct", "valence_top_at": "zone-boundary point k = (0.5, 0, −0.5)", "conduction_bottom_at": "near k = (0.25, 0, 0.03)", "least_direct_gap_eV": 2.59, "least_direct_gap_at": "zone-boundary point k = (0.5, 0, 0)", "band_gap_with_spin_orbit_eV": 2.56}, "structure": {"cell": {"a": 6.658, "b": 7.036, "c": 9.823, "beta": 108.25}, "sites": [["Cs", "2e", 0.2714, 0.25, 0.3877], ["Rb", "2e", 0.6922, 0.25, 0.9885], ["Mo", "2e", 0.1141, 0.25, 0.7722], ["S", "2e", 0.1952, 0.25, 0.0081], ["S", "2e", 0.7706, 0.25, 0.6732], ["S", "4f", 0.2496, -0.0013, 0.7047]], "relaxed_in": "r²SCAN+rVV10", "starting_structure": "a calculated one from the Alexandria database"}, "ground_state": {"method": "r²SCAN+rVV10", "program": "dft", "energy_above_hull_meV_per_atom": 5, "band_gap_eV": 1.98, "magnetic_order": "none"}, "notes_on_the_results": {"notes": ["The gap with spin–orbit coupling is HSE06's, less the 0.01 eV that the coupling takes from the gap in r²SCAN on this structure."]}, "run_times": {"this_property": ["HSE06 single point with band energies (14 atoms, 24 k-points, bands at 8 k-points): 13 s on 16 vCPUs (AMD EPYC).", "r²SCAN single point, 2 runs (14 atoms): 14 s (24 k-points) and 26 s (90 k-points) on 4 vCPUs (Intel Xeon).", "r²SCAN single point with band energies, 2 runs (14 atoms, 24 k-points): 9 s (bands at 30 k-points) and 11 s (bands at 72 k-points) on 16 vCPUs (Intel Xeon).", "r²SCAN single point with band energies (14 atoms, 24 k-points, bands at 20 k-points): 31 s on 4 vCPUs (Intel Xeon).", "r²SCAN+SOC single point with band energies (14 atoms, 24 k-points, with a search for the band edges over many further k-points): 21 s on 16 vCPUs (Intel Xeon).", "Together these used 19 vCPU-minutes.", "Of these, the runs added for a study of the band edges with spin–orbit coupling (methods run: r²SCAN, r²SCAN+SOC) used 16 vCPU-minutes.", "A calculation may also rest on runs that weren't added for it."]}}